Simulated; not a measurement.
{"formula": "MnAl2", "space_group": "Cmmm", "property": "Bader charges", "method": {"name": "r²SCAN, with Bader's analysis of the density", "program": "our DFT code", "known_error": "In our tests on over 100 crystals, our DFT code's and VASP's mean charges of an element differed by 0.01 e in the median, and by about 0.3 e at most, in perchlorates, where our DFT code's match a calculation with all the electrons."}, "notes": ["Sites are numbered by element in the order of the structure's list, and are given only where an element's atoms differ by 0.05 e or more.", "A Bader charge is not an oxidation state: in a salt it's usually smaller, and in an alloy it also counts how the atoms share the space.", "Our own script averages the atoms' charges, and gives any maximum of the density on a bond between two like atoms of a non-metal or metalloid to those atoms.", "Electrons between the atoms, as in an electride, count as an atom's unless the density has a maximum there.", "The remaining notes are on the crystal's structure and ground state.", "r²SCAN can give a metal moments that are too large, or that the real one lacks, and can choose the wrong order.", "r²SCAN's large moments on Mn made several metals' volumes over 5% too large in our tests."], "structure": {"cell": {"a": 3.89, "b": 11.697, "c": 3.777}, "sites": [["Mn", "4i", 0, 0.3425, 0], ["Al", "2a", 0, 0, 0], ["Al", "2c", 0.5, 0, 0.5], ["Al", "4j", 0, 0.1732, 0.5]], "relaxed_in": "r²SCAN", "starting_structure": "a calculated one from the Alexandria database"}, "values": {"mean_charges_e": {"Mn": -0.59, "Al": 0.3}, "charges_of_unlike_sites_e": {"Al1": 0.19, "Al2": 0.21, "Al3": 0.39}, "mean_basin_volumes_Å3": {"Mn": 16.4, "Al": 13.3}}, "ground_state": {"method": "r²SCAN", "program": "our DFT code", "energy_above_hull_meV_per_atom": 11, "magnetic_order": "antiferromagnetic"}, "run_times": {"this_property": ["Our DFT code, r²SCAN single point with Bader charges (12 atoms, 486 k-points, spin-polarised): 19 s on 16 vCPUs (AMD EPYC)."]}}